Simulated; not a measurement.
{"formula": "SrPt2Cd4", "space_group": "P4_2/mnm", "property": "relaxed structure and formation energy", "method": {"name": "r²SCAN", "program": "our DFT code", "known_error": "On alloys and other crystals with few anions or none in our tests, it missed measured formation enthalpies by 0.05 eV per atom and volumes by 1.5% on average. Its competing phases and elements may have used any of our builds. Put on one zero, their energies agreed within 0.13 meV per atom in nine of ten, but about one magnetic run in fifty ended in another state."}, "notes": ["A learned potential took the relaxation's first steps, and DFT finished it. No distortion of lower symmetry was looked for, except any that an order of spins or orbitals brings, so the crystal may be unstable against one.", "The values with spin–orbit coupling rest on a further run, with no atom moved. All the others leave it out. In our tests on six compounds, our DFT code and VASP differed by 0.01 eV per atom on average in the coupling's effect on the formation energy.", "The hull is built from a list of measured and predicted phases of these elements, in the same method. Most of those were relaxed by a learned potential and then loosely by DFT, which in a few left the potential's cell as it was.", "In our tests the cohesive energies of 22 transition metals missed by 0.4 eV per atom on average, and a compound carries its elements' errors in proportion.", "The states at the Fermi level are averaged over about 0.1 eV.", "The formation energy is relative to fcc Sr (ferromagnetic in r²SCAN, unlike the real metal; the moments lower that metal by about 8 meV per Sr atom), fcc Pt and hcp Cd.", "Our list of phases has no other structure of this formula, so none was compared."], "values": {"formation_energy_eV_per_atom": -0.534, "energy_above_hull_meV_per_atom": 0, "cohesive_energy_eV_per_atom": 3.02, "band_gap_eV": 0.0, "states_at_fermi_level_per_eV_per_atom": 0.32, "unenhanced_sommerfeld_coefficient_mJ_per_K2_per_mol_of_atoms": 0.75, "density_g_per_cm3": 10.03, "volume_Å3_per_atom": 21.93, "magnetic_order": "none", "formation_energy_with_spin_orbit_eV_per_atom": -0.505, "band_gap_with_spin_orbit_eV": 0.0, "states_at_fermi_level_with_spin_orbit_per_eV_per_atom": 0.33, "dimensions_of_bonding": 3, "is_polar": false, "nearest_neighbours_Å": {"Pt–Cd": 2.77, "Sr–Pt": 3.29}, "neighbours": {"Sr": "6 Pt (2 at 3.29 and 4 at 3.40 Å) and 12 Cd (4 at 3.63 and 8 at 3.69 Å)", "Pt": "6 Cd (2 at 2.77 and 4 at 2.78 Å) and 3 Sr (1 at 3.29 and 2 at 3.40 Å)", "Cd": "3 Pt (1 at 2.77 and 2 at 2.78 Å), 6 Cd (1 at 2.94, 1 at 3.02 and 4 at 3.09 Å) and 3 Sr (1 at 3.63 and 2 at 3.69 Å)"}, "lowest_mixture_of_other_formulas": [{"formula": "SrPtCd2", "space_group": "Cmcm", "share_of_atoms": 0.571, "formation_energy_eV_per_atom": -0.608, "structure_is_by_analogy": true}, {"formula": "PtCd2", "space_group": "P4/mmm", "share_of_atoms": 0.429, "formation_energy_eV_per_atom": -0.372, "structure_is_by_analogy": true}], "energy_above_that_mixture_meV_per_atom": -27}, "measured": ["Measured at an unlisted temperature: a = 8.235 Å and c = 4.482 Å (Samal et al., Inorganic Chemistry, 2013; COD 4334059). The relaxed volume is 1.0% larger. In the measured cell, the relaxed fractional coordinates put every atom within 0.02 Å of its measured place.", "Measured: volume 21.71 Å³/atom (293 K, diffraction)."], "structure": {"cell": {"a": 8.287, "c": 4.47}, "sites": [["Sr", "2a", 0, 0, 0], ["Pt", "4f", 0.2811, 0.2811, 0], ["Cd", "8i", 0.1575, 0.5915, 0]], "relaxed_in": "r²SCAN", "before_relaxation": {"source": "a measured one from the Crystallography Open Database", "space_group": "P4_2/mnm", "cell": {"a": 8.235, "c": 4.482}, "sites": [["Sr", "2a", 0, 0, 0], ["Pt", "4f", 0.2794, 0.2794, 0], ["Cd", "8i", 0.156, 0.5928, 0]]}}, "notes_on_the_results": {"notes": ["The relaxed crystal is itself among the listed phases, one from the Materials Project, and the Materials Project or the COD lists a sample in its space group.", "No lower state came from starting with parallel or opposed spins."]}, "run_times": {"relaxation_and_ground_state": ["Our DFT code, r²SCAN single point, 9 runs (14 atoms): from 15 s (108 k-points, light settings) to 49 s (108 k-points, spin-polarised, light settings) on 4 vCPUs (AMD EPYC), summing to 4.1 min.", "Our DFT code, r²SCAN single point, 3 runs (28 atoms, spin-polarised, light settings): from 21 s to 25 s (both of those: 54 k-points) on 16 vCPUs (AMD EPYC), summing to 69 s.", "Our DFT code, r²SCAN relaxation (14 atoms, 160 k-points, 4 steps): 15 s on 16 vCPUs (AMD EPYC).", "Our DFT code, r²SCAN single point with band energies (14 atoms, 160 k-points, bands at 84 k-points): 17 s on 16 vCPUs (AMD EPYC).", "Our DFT code, r²SCAN single point with density of states (14 atoms, 64 k-points, 512-point k-mesh for the density of states): 13 s on 16 vCPUs (AMD EPYC).", "Our DFT code, r²SCAN+SOC single point with density of states (14 atoms, 64 k-points, 512-point k-mesh for the density of states): 39 s on 16 vCPUs (AMD EPYC).", "Together these used 57 vCPU-minutes."]}}